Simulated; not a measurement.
{"material": "monolayer SnS on Au(111)", "family": "contacts to monolayer semiconductors", "design": {"channel": "SnS", "contact": "Au", "face": null}, "system": "monolayer SnS on Au(111)", "channel": "SnS", "contact": "Au", "contact_structure": "fcc", "contact_face": "(111)", "method": "One unstrained sheet on a slab of the contact, relaxed in r²SCAN+rVV10 by our DFT code, with 0.1 eV of Gaussian smearing, from a structure that the learned potential PET-MAD had chosen and relaxed. The free sheet's HSE06 band edges, with spin–orbit shifts from r²SCAN in VASP, are placed by the electrostatic potential at the sheet's innermost atoms. The values are the cells' weighted mean.", "check_against_measurements": {"summary": "Against published spectra of 18 monolayers on clean conductors (such as those of Bruix et al.), hole barriers were 0.20 eV off (root mean square, and 0.64 at worst), and the change from one channel to another 0.13 eV off, while three monolayer transistors' electron barriers (Xing et al. and Liu et al.) were 0.16 to 0.63 eV under the calculated ones. The change from one contact to another is much less sure: in those spectra it was 0.23 eV off, no better than predicting no change (0.20), and in devices, mostly of thicker flakes that were calculated as one sheet, it was 0.34 eV off against 0.42, a gain that rests on one laboratory's series, with only 5 of 14 large calculated changes measured at half their size or more. One more measured contact gave no result, as its relaxation didn't settle. A later comparison, with one spectrum each of MoSSe, WSSe, PtTe₂, phosphorene, arsenene and PbI₂ (such as that of Sakano et al.), was worse: their hole barriers were 0.38 eV off (0.73 for phosphorene), and a change of channel 0.41 eV, against 0.73 for predicting none. Beyond those, only the dichalcogenides of Mo and W, PtSe₂, InSe and GaSe were compared. The other properties, the metallic compounds and most of the other contacts weren't.", "properties": {"electron barrier": {"bar": "missed, with an error of 0.23 eV in a change of contact in spectra, against 0.20 for predicting no change, though it met the bar in devices and, over all the spectra, for a change of channel", "least_change_taken_as_resolved": "0.45 eV"}, "hole barrier": {"bar": "missed, with an error of 0.23 eV in a change of contact in spectra, against 0.20 for predicting no change, though it met the bar in devices and, over all the spectra, for a change of channel", "least_change_taken_as_resolved": "0.45 eV"}}, "failed": {"a barrier's change between two contacts, against spectra": "an error in a change of 0.23 eV, against a bar of 0.40 and 0.20 for predicting no change, though it beat that against devices"}}, "limits": "This is an ideal, clean and static contact to an undoped sheet, unlike a metal that is evaporated straight onto one. The free sheet's edges are moved rigidly, which leaves out the contact's screening of the gap and the mixing of their states. Barriers read from transistors can be far lower. Only pure Fe, Co and Ni have spin, and no charge density wave is looked for, though a contact's free top layer can relax into one. The sheet can shift one thin slab's work function by up to about 0.3 eV.", "caution": "Some of these results are doubtful; see the notes after them.", "definitions": "The electron barrier is the sheet's conduction edge less the Fermi level, and the hole barrier the Fermi level less its valence edge. The spacing is between the two facing planes of atoms. The work of separation parts the two without letting either relax.", "free_sheet": {"structure": "puckered", "lattice_A": [3.959, 4.351], "ionisation_energy_eV": 5.134, "electron_affinity_eV": 2.996}, "values": {"electron_barrier_eV": 1.172, "hole_barrier_eV": 0.966, "work_function_of_slab_underside_eV": 5.258, "vacuum_level_change_on_adding_sheet_eV": -0.921, "rigid_work_of_separation_J_per_m2": 0.908, "spacing_between_outer_planes_A": 2.673}, "cells": [{"contact_thickness": "4 planes", "contact_strains": [0.0163, -0.002], "area_A2": 103.35, "weight": 0.5, "values": {"electron_barrier_eV": 1.165, "hole_barrier_eV": 0.972, "work_function_of_slab_underside_eV": 5.248, "vacuum_level_change_on_adding_sheet_eV": -0.918, "rigid_work_of_separation_J_per_m2": 0.919, "spacing_between_outer_planes_A": 2.669}, "largest_force_eV_per_A": 0.019, "structure_from_learned_potential": {"cell_A": [[3.959, 4.351, 0.0], [-11.878, 13.052, 0.0], [0.0, 0.0, 26.945]], "symbols": ["Sn", "Sn", "S", "S", "Sn", "Sn", "S", "S", "Sn", "Sn", "S", "S", "Sn", "Sn", "S", "S", "Sn", "Sn", "S", "S", "Sn", "Sn", "S", "S", "Au", "Au", "Au", "Au", "Au", "Au", "Au", "Au", "Au", "Au", "Au", "Au", "Au", "Au", "Au", "Au", "Au", "Au", "Au", "Au", "Au", "Au", "Au", "Au", "Au", "Au", "Au", "Au", "Au", "Au", "Au", "Au", "Au", "Au", "Au", "Au", "Au", "Au", "Au", "Au", "Au", "Au", "Au", "Au", "Au", "Au", "Au", "Au", "Au", "Au", "Au", "Au", "Au", "Au", "Au", "Au"], "positions_A": [[-7.06, 14.071, 16.944], [-5.082, 16.34, 19.868], [-7.048, 14.604, 19.481], [-5.079, 16.751, 17.281], [-7.039, 18.48, 16.813], [-5.076, 20.689, 19.945], [-7.035, 18.985, 19.442], [-5.022, 21.084, 17.4], [-3.095, 9.75, 16.814], [-1.117, 11.994, 19.844], [-3.078, 10.287, 19.396], [-1.132, 12.458, 17.291], [-3.139, 14.138, 16.866], [-1.138, 16.309, 19.905], [-3.14, 14.59, 19.475], [-1.179, 16.707, 17.353], [0.867, 5.29, 16.95], [2.828, 7.581, 19.889], [0.818, 5.84, 19.496], [2.809, 7.917, 17.32], [0.869, 9.666, 16.788], [2.816, 11.967, 19.86], [0.855, 10.276, 19.354], [2.855, 12.358, 17.3], [-8.164, 9.616, 14.232], [-9.041, 12.412, 14.19], [-4.498, 6.247, 14.278], [-5.371, 8.972, 14.198], [-6.191, 11.803, 14.216], [-7.07, 14.609, 14.281], [-0.014, -0.0, 14.216], [-0.858, 2.844, 14.206], [-1.71, 5.623, 14.249], [-2.524, 8.411, 14.212], [-3.393, 11.158, 14.309], [1.956, 2.187, 14.273], [1.123, 5.028, 14.237], [0.266, 7.791, 14.205], [-5.845, 13.466, 11.832], [-10.652, 11.912, 11.832], [-2.168, 10.048, 11.832], [-6.976, 8.494, 11.832], [-7.824, 11.291, 11.832], [-8.673, 14.088, 11.832], [2.357, 3.833, 11.832], [1.508, 6.63, 11.832], [-3.299, 5.076, 11.832], [-4.148, 7.873, 11.832], [-4.996, 10.669, 11.832], [0.377, 1.657, 11.832], [-0.471, 4.454, 11.832], [-1.32, 7.251, 11.832], [-7.447, 12.948, 9.436], [-8.296, 15.745, 9.436], [-3.771, 9.53, 9.436], [-4.619, 12.327, 9.436], [-9.427, 10.773, 9.436], [-10.275, 13.57, 9.436], [0.754, 3.315, 9.436], [-0.094, 6.112, 9.436], [-0.943, 8.908, 9.436], [-5.75, 7.355, 9.436], [-6.599, 10.152, 9.436], [2.734, 5.49, 9.436], [-2.074, 3.936, 9.436], [-2.922, 6.733, 9.436], [-9.05, 12.43, 7.0], [1.98, 2.175, 7.0], [-5.373, 9.012, 7.0], [-6.222, 11.809, 7.0], [-7.07, 14.606, 7.0], [0.0, 0.0, 7.0], [-0.848, 2.797, 7.0], [-1.697, 5.594, 7.0], [-2.545, 8.39, 7.0], [-3.394, 11.187, 7.0], [-8.202, 9.634, 7.0], [1.131, 4.972, 7.0], [0.283, 7.769, 7.0], [-4.525, 6.215, 7.0]]}, "structure_after_dft": {"cell_A": [[3.959, 4.351, 0.0], [-11.878, 13.052, 0.0], [0.0, 0.0, 26.945]], "symbols": ["Sn", "Sn", "S", "S", "Sn", "Sn", "S", "S", "Sn", "Sn", "S", "S", "Sn", "Sn", "S", "S", "Sn", "Sn", "S", "S", "Sn", "Sn", "S", "S", "Au", "Au", "Au", "Au", "Au", "Au", "Au", "Au", "Au", "Au", "Au", "Au", "Au", "Au", "Au", "Au", "Au", "Au", "Au", "Au", "Au", "Au", "Au", "Au", "Au", "Au", "Au", "Au", "Au", "Au", "Au", "Au", "Au", "Au", "Au", "Au", "Au", "Au", "Au", "Au", "Au", "Au", "Au", "Au", "Au", "Au", "Au", "Au", "Au", "Au", "Au", "Au", "Au", "Au", "Au", "Au"], "positions_A": [[-7.079, 14.118, 16.911], [-5.088, 16.32, 19.839], [-7.06, 14.589, 19.487], [-5.081, 16.736, 17.241], [-7.054, 18.461, 16.804], [-5.088, 20.655, 19.932], [-7.054, 18.944, 19.434], [-5.043, 21.057, 17.38], [-3.094, 9.83, 16.798], [-1.099, 12.017, 19.806], [-3.072, 10.29, 19.395], [-1.122, 12.479, 17.248], [-3.181, 14.122, 16.848], [-1.149, 16.29, 19.87], [-3.153, 14.554, 19.459], [-1.208, 16.69, 17.315], [0.872, 5.29, 16.899], [2.822, 7.568, 19.836], [0.821, 5.839, 19.452], [2.819, 7.925, 17.259], [0.901, 9.732, 16.762], [2.846, 11.993, 19.805], [0.883, 10.302, 19.333], [2.87, 12.429, 17.241], [-8.161, 9.63, 14.171], [-9.044, 12.42, 14.15], [-4.501, 6.236, 14.179], [-5.37, 8.984, 14.142], [-6.186, 11.812, 14.15], [-7.073, 14.602, 14.204], [-0.013, 0.01, 14.161], [-0.875, 2.843, 14.157], [-1.72, 5.61, 14.171], [-2.541, 8.414, 14.148], [-3.388, 11.16, 14.216], [1.951, 2.183, 14.193], [1.126, 4.992, 14.17], [0.25, 7.771, 14.142], [-5.845, 13.466, 11.804], [-10.652, 11.912, 11.804], [-2.168, 10.048, 11.804], [-6.976, 8.494, 11.804], [-7.824, 11.291, 11.804], [-8.673, 14.088, 11.804], [2.357, 3.833, 11.804], [1.508, 6.63, 11.804], [-3.299, 5.076, 11.804], [-4.148, 7.873, 11.804], [-4.996, 10.669, 11.804], [0.377, 1.657, 11.804], [-0.471, 4.454, 11.804], [-1.32, 7.251, 11.804], [-7.447, 12.948, 9.477], [-8.296, 15.745, 9.477], [-3.771, 9.53, 9.477], [-4.619, 12.327, 9.477], [-9.427, 10.773, 9.477], [-10.275, 13.57, 9.477], [0.754, 3.315, 9.477], [-0.094, 6.112, 9.477], [-0.943, 8.908, 9.477], [-5.75, 7.355, 9.477], [-6.599, 10.152, 9.477], [2.734, 5.49, 9.477], [-2.074, 3.936, 9.477], [-2.922, 6.733, 9.477], [-9.05, 12.43, 7.11], [1.98, 2.175, 7.11], [-5.373, 9.012, 7.11], [-6.222, 11.809, 7.11], [-7.07, 14.606, 7.11], [0.0, 0.0, 7.11], [-0.848, 2.797, 7.11], [-1.697, 5.594, 7.11], [-2.545, 8.39, 7.11], [-3.394, 11.187, 7.11], [-8.202, 9.634, 7.11], [1.131, 4.972, 7.11], [0.283, 7.769, 7.11], [-4.525, 6.215, 7.11]]}}, {"contact_thickness": "5 planes", "contact_strains": [0.0163, -0.002], "area_A2": 103.35, "weight": 0.5, "values": {"electron_barrier_eV": 1.179, "hole_barrier_eV": 0.959, "work_function_of_slab_underside_eV": 5.268, "vacuum_level_change_on_adding_sheet_eV": -0.925, "rigid_work_of_separation_J_per_m2": 0.897, "spacing_between_outer_planes_A": 2.676}, "largest_force_eV_per_A": 0.013, "structure_from_learned_potential": {"cell_A": [[3.959, 4.351, 0.0], [-11.878, 13.052, 0.0], [0.0, 0.0, 29.346]], "symbols": ["Sn", "Sn", "S", "S", "Sn", "Sn", "S", "S", "Sn", "Sn", "S", "S", "Sn", "Sn", "S", "S", "Sn", "Sn", "S", "S", "Sn", "Sn", "S", "S", "Au", "Au", "Au", "Au", "Au", "Au", "Au", "Au", "Au", "Au", "Au", "Au", "Au", "Au", "Au", "Au", "Au", "Au", "Au", "Au", "Au", "Au", "Au", "Au", "Au", "Au", "Au", "Au", "Au", "Au", "Au", "Au", "Au", "Au", "Au", "Au", "Au", "Au", "Au", "Au", "Au", "Au", "Au", "Au", "Au", "Au", "Au", "Au", "Au", "Au", "Au", "Au", "Au", "Au", "Au", "Au", "Au", "Au", "Au", "Au", "Au", "Au", "Au", "Au", "Au", "Au", "Au", "Au", "Au", "Au"], "positions_A": [[-7.062, 14.074, 19.346], [-5.085, 16.339, 22.273], [-7.05, 14.602, 21.883], [-5.079, 16.752, 19.686], [-7.04, 18.48, 19.217], [-5.077, 20.686, 22.346], [-7.037, 18.984, 21.845], [-5.025, 21.085, 19.802], [-3.098, 9.753, 19.22], [-1.118, 11.992, 22.249], [-3.08, 10.284, 21.804], [-1.134, 12.457, 19.696], [-3.141, 14.136, 19.272], [-1.141, 16.306, 22.309], [-3.143, 14.59, 21.879], [-1.181, 16.708, 19.757], [0.864, 5.296, 19.353], [2.825, 7.58, 22.293], [0.816, 5.84, 21.899], [2.808, 7.921, 19.725], [0.867, 9.669, 19.194], [2.814, 11.966, 22.265], [0.853, 10.275, 21.762], [2.853, 12.36, 19.705], [-8.165, 9.616, 16.638], [-9.041, 12.412, 16.591], [-4.497, 6.248, 16.679], [-5.371, 8.974, 16.601], [-6.193, 11.803, 16.617], [-7.069, 14.609, 16.682], [-0.013, 0.0, 16.619], [-0.858, 2.843, 16.607], [-1.708, 5.624, 16.653], [-2.525, 8.411, 16.616], [-3.393, 11.16, 16.711], [1.958, 2.187, 16.675], [1.124, 5.026, 16.64], [0.266, 7.791, 16.607], [-5.845, 13.466, 14.229], [-10.652, 11.912, 14.229], [-2.168, 10.048, 14.229], [-6.976, 8.494, 14.229], [-7.824, 11.291, 14.229], [-8.673, 14.088, 14.229], [2.357, 3.833, 14.229], [1.508, 6.63, 14.229], [-3.299, 5.076, 14.229], [-4.148, 7.873, 14.229], [-4.996, 10.669, 14.229], [0.377, 1.657, 14.229], [-0.471, 4.454, 14.229], [-1.32, 7.251, 14.229], [-7.447, 12.948, 11.837], [-8.296, 15.745, 11.837], [-3.771, 9.53, 11.837], [-4.619, 12.327, 11.837], [-9.427, 10.773, 11.837], [-10.275, 13.57, 11.837], [0.754, 3.315, 11.837], [-0.094, 6.112, 11.837], [-0.943, 8.908, 11.837], [-5.75, 7.355, 11.837], [-6.599, 10.152, 11.837], [2.734, 5.49, 11.837], [-2.074, 3.936, 11.837], [-2.922, 6.733, 11.837], [-9.05, 12.43, 9.439], [1.98, 2.175, 9.439], [-5.373, 9.012, 9.439], [-6.222, 11.809, 9.439], [-7.07, 14.606, 9.439], [0.0, 0.0, 9.439], [-0.848, 2.797, 9.439], [-1.697, 5.594, 9.439], [-2.545, 8.39, 9.439], [-3.394, 11.187, 9.439], [-8.202, 9.634, 9.439], [1.131, 4.972, 9.439], [0.283, 7.769, 9.439], [-4.525, 6.215, 9.439], [-10.652, 11.912, 7.0], [0.377, 1.657, 7.0], [-6.976, 8.494, 7.0], [-7.824, 11.291, 7.0], [-8.673, 14.088, 7.0], [2.357, 3.833, 7.0], [1.508, 6.63, 7.0], [-3.299, 5.076, 7.0], [-4.148, 7.873, 7.0], [-4.996, 10.669, 7.0], [-5.845, 13.466, 7.0], [-0.471, 4.454, 7.0], [-1.32, 7.251, 7.0], [-2.168, 10.048, 7.0]]}, "structure_after_dft": {"cell_A": [[3.959, 4.351, 0.0], [-11.878, 13.052, 0.0], [0.0, 0.0, 29.346]], "symbols": ["Sn", "Sn", "S", "S", "Sn", "Sn", "S", "S", "Sn", "Sn", "S", "S", "Sn", "Sn", "S", "S", "Sn", "Sn", "S", "S", "Sn", "Sn", "S", "S", "Au", "Au", "Au", "Au", "Au", "Au", "Au", "Au", "Au", "Au", "Au", "Au", "Au", "Au", "Au", "Au", "Au", "Au", "Au", "Au", "Au", "Au", "Au", "Au", "Au", "Au", "Au", "Au", "Au", "Au", "Au", "Au", "Au", "Au", "Au", "Au", "Au", "Au", "Au", "Au", "Au", "Au", "Au", "Au", "Au", "Au", "Au", "Au", "Au", "Au", "Au", "Au", "Au", "Au", "Au", "Au", "Au", "Au", "Au", "Au", "Au", "Au", "Au", "Au", "Au", "Au", "Au", "Au", "Au", "Au"], "positions_A": [[-7.076, 14.123, 19.306], [-5.089, 16.324, 22.23], [-7.06, 14.588, 21.883], [-5.08, 16.738, 19.633], [-7.051, 18.462, 19.194], [-5.091, 20.654, 22.32], [-7.059, 18.937, 21.825], [-5.044, 21.05, 19.767], [-3.096, 9.835, 19.194], [-1.101, 12.016, 22.195], [-3.075, 10.285, 21.793], [-1.125, 12.476, 19.636], [-3.176, 14.129, 19.239], [-1.145, 16.295, 22.267], [-3.148, 14.562, 21.845], [-1.198, 16.7, 19.714], [0.876, 5.288, 19.289], [2.823, 7.567, 22.227], [0.821, 5.838, 21.838], [2.822, 7.927, 19.652], [0.903, 9.734, 19.154], [2.845, 11.996, 22.194], [0.881, 10.302, 21.726], [2.87, 12.433, 19.633], [-8.156, 9.631, 16.559], [-9.037, 12.426, 16.529], [-4.498, 6.241, 16.566], [-5.363, 8.987, 16.521], [-6.18, 11.816, 16.538], [-7.062, 14.606, 16.592], [-0.006, 0.014, 16.544], [-0.872, 2.851, 16.537], [-1.713, 5.616, 16.559], [-2.532, 8.419, 16.533], [-3.385, 11.166, 16.605], [1.96, 2.193, 16.58], [1.133, 4.999, 16.556], [0.252, 7.779, 16.526], [-5.845, 13.466, 14.179], [-10.652, 11.912, 14.179], [-2.168, 10.048, 14.179], [-6.976, 8.494, 14.179], [-7.824, 11.291, 14.179], [-8.673, 14.088, 14.179], [2.357, 3.833, 14.179], [1.508, 6.63, 14.179], [-3.299, 5.076, 14.179], [-4.148, 7.873, 14.179], [-4.996, 10.669, 14.179], [0.377, 1.657, 14.179], [-0.471, 4.454, 14.179], [-1.32, 7.251, 14.179], [-7.447, 12.948, 11.845], [-8.296, 15.745, 11.845], [-3.771, 9.53, 11.845], [-4.619, 12.327, 11.845], [-9.427, 10.773, 11.845], [-10.275, 13.57, 11.845], [0.754, 3.315, 11.845], [-0.094, 6.112, 11.845], [-0.943, 8.908, 11.845], [-5.75, 7.355, 11.845], [-6.599, 10.152, 11.845], [2.734, 5.49, 11.845], [-2.074, 3.936, 11.845], [-2.922, 6.733, 11.845], [-9.05, 12.43, 9.511], [1.98, 2.175, 9.511], [-5.373, 9.012, 9.511], [-6.222, 11.809, 9.511], [-7.07, 14.606, 9.511], [0.0, 0.0, 9.511], [-0.848, 2.797, 9.511], [-1.697, 5.594, 9.511], [-2.545, 8.39, 9.511], [-3.394, 11.187, 9.511], [-8.202, 9.634, 9.511], [1.131, 4.972, 9.511], [0.283, 7.769, 9.511], [-4.525, 6.215, 9.511], [-10.652, 11.912, 7.135], [0.377, 1.657, 7.135], [-6.976, 8.494, 7.135], [-7.824, 11.291, 7.135], [-8.673, 14.088, 7.135], [2.357, 3.833, 7.135], [1.508, 6.63, 7.135], [-3.299, 5.076, 7.135], [-4.148, 7.873, 7.135], [-4.996, 10.669, 7.135], [-5.845, 13.466, 7.135], [-0.471, 4.454, 7.135], [-1.32, 7.251, 7.135], [-2.168, 10.048, 7.135]]}}], "notes_on_the_results": {"known_limit": "For monolayer SnS on Au(111), the barriers depend on where in the sheet its HSE06 edges are lined up. If r²SCAN+rVV10's potential is read at the face that is away from the contact, in place of the innermost atoms, the electron barrier is about 0.11 eV higher, and the hole barrier as much lower, which is 5% of the sheet's gap. Which reading is the better is untested here, so that is an uncertainty, and not a correction. Both come from the same runs of our DFT code, and differ because the contact doesn't shift the potential evenly through the sheet.", "notes": ["some of the sheet's atoms lie about a bond's length from the contact's, so mixed states may lie in its gap"]}, "run_times": ["starting structure from the learned potential PET-MAD, 2 runs (80 to 94 atoms): 46 to 59 s each on 16 vCPUs (AMD EPYC).", "r²SCAN+rVV10 relaxation in our DFT code, 2 runs (80 to 94 atoms): 573 to 2,050 s each on 16 vCPUs (AMD EPYC).", "r²SCAN+rVV10 single point in our DFT code, 2 runs (80 to 94 atoms): 142 to 159 s each on 60 vCPUs (AMD EPYC).", "r²SCAN+rVV10 single points on the whole and its two parts in our DFT code, 2 runs (80 to 94 atoms): 419 to 644 s each on 16 vCPUs (AMD EPYC, Intel Xeon)."]}